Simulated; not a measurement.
{"formula": "La6MnGe2S14", "space_group": "P3", "property": "vacancy", "of": {"defect": "Ge vacancy", "site": ["Ge", "1b", "1/3", "2/3", 0.5827], "charge": 0}, "method": {"name": "r²SCAN supercell, relaxed in a fixed cell", "program": "dft", "known_error": "In 25 pure metals the vacancy's energy was 0.3 eV from the measured one on average and up to 1.1 eV off, and five vacancies other than O's in compounds with a gap were 0.2 to 1.1 eV too low; no alloy or metallic compound was checked, and of magnetic compounds only two oxides, whose O vacancies were 0.3 and 0.9 eV too high."}, "notes": ["It is in an antiferromagnetic supercell of 92 atoms that repeats every 11.9 Å.", "In the compound the chemical potential of Ge is at most its element's, and wherever it is lower, the vacancy costs less by as much.", "Only the neutral defect was calculated, though in a crystal with a gap a charged one may cost less.", "An element's sites are numbered in the order in which the structure lists them.", "The remaining notes are on the crystal's structure and ground state.", "r²SCAN can choose the wrong magnetic order, or give one to a crystal that really has none."], "caution": "The crystal's structure or ground state is in some doubt; see the notes after the results.", "structure": {"cell": {"a": 10.392, "c": 5.843}, "sites": [["La", "3d", 0.1245, 0.3567, 0], ["La", "3d", 0.3563, 0.2307, 0.5061], ["Mn", "1a", 0, 0, 0.2395], ["Ge", "1b", "1/3", "2/3", 0.5827], ["Ge", "1c", "2/3", "1/3", 0.0909], ["S", "1b", "1/3", "2/3", 0.2103], ["S", "1c", "2/3", "1/3", 0.7178], ["S", "3d", 0.0864, 0.2436, 0.4753], ["S", "3d", 0.1089, 0.5883, 0.732], ["S", "3d", 0.2435, 0.1595, 0], ["S", "3d", 0.5216, 0.1084, 0.2381]], "relaxed_in": "r²SCAN", "starting_structure": "a guess, made by putting other elements into another crystal's structure, and relaxing or resizing it with learned potentials"}, "values": {"formation_energy_with_its_atom_put_in_its_element_eV": 3.66, "the_same_with_no_atom_moved_eV": 6.0, "element_as": "Ge (space group Fd-3m)", "change_of_net_moment_muB": 0.0}, "ground_state": {"method": "r²SCAN", "program": "dft", "energy_above_hull_meV_per_atom": 0, "magnetic_order": "antiferromagnetic"}, "notes_on_the_results": {"notes": ["Of the sites that DFT relaxed, the cheapest is Ge1.", "Relaxing moves the nearest atoms: 4 S by between 1.18 Å inwards and 0.22 Å outwards. That counts only the distance from the site, and the whole move is up to 1.66 Å. The distances that shorten by 0.4 Å or more, to under 3.6 Å, are 2 S–S from 3.67 to 2.08 Å and 1 S–S from 4.13 to 3.36 Å.", "The crystal's gap in r²SCAN is 1.79 eV, and the vacancy leaves no level deep in it, and no free electrons or holes. Its empty levels lie down to about 0.1 eV under the conduction band, and its filled levels lie up to about 0.1 eV above the valence band.", "A learned potential (PET-OMat) gave DFT its first guesses. It also pushed the atoms around this vacancy to look for other minima, and the lowest that it reached in that way led DFT to a higher form. Ten further starting structures for DFT had a new bond or two between the vacancy's anions, or one anion moved into the empty site. One of the second kind gave the lowest form. Also relaxed: Ge2 from a starting structure with an anion in the empty site, 0.14 eV higher (its largest move is S's 1.69 Å and its shortest new contact is S–S at 2.06 Å); Ge1 from a pushed guess, 0.14 eV higher (its largest move is S's 1.31 Å and its shortest new contact is S–S at 2.08 Å); Ge2 from a pushed guess, 0.15 eV higher (its largest move is S's 1.42 Å and its shortest new contact is S–S at 2.08 Å); Ge2 from a starting structure with an anion in the empty site, 0.21 eV higher; Ge2 from a starting structure with bonded anions, 0.22 eV higher; Ge2 from a starting structure with bonded anions, 0.24 eV higher; Ge2 from a starting structure with bonded anions, 0.24 eV higher; Ge1 from a starting structure with an anion in the empty site, 0.29 eV higher; Ge1 from a starting structure with bonded anions, 0.39 eV higher; Ge1 from a starting structure with bonded anions, 0.76 eV higher; Ge1 from its first guess, 0.79 eV higher; Ge2 from its first guess, 1.03 eV higher; and 1 more.", "The remaining notes are on the crystal's structure and ground state.", "Without a U, the gap in r²SCAN of a compound with moments on an open d shell can be several times too narrow."]}, "run_times": {"this_property": ["The learned potential PET-OMat, relaxations of a supercell with a vacancy (91 atoms, 2 defect positions): 60 s on 16 vCPUs (Intel Xeon).", "r²SCAN relaxation in a fixed cell, 17 runs (4 k-points, spin-polarised): from 2.4 min (91 atoms, 8 steps) to 25 min (91 atoms, 17 steps) on 16 vCPUs (Intel Xeon), summing to 2.1 h.", "r²SCAN single point, 9 runs (spin-polarised): from 29 s (46 atoms, 8 k-points) to 4.9 min (91 atoms, 8 k-points) on 16 vCPUs (Intel Xeon), summing to 21 min.", "Together these used 40 vCPU-hours.", "Its runs, timed or not, include those on the perfect crystal, but not any shared ones behind its element's energy."]}}